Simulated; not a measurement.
{"formula": "Cr5Ge3C", "space_group": "P6_3/mcm", "property": "orbital make-up of the electronic states", "method": {"name": "r²SCAN, with Löwdin's projections of the states", "program": "our DFT code", "known_error": "In our tests on 61 crystals, our DFT code and VASP agreed within 0.05 eV on a centre and 1 point on a share nine times in ten, but another choice of orbitals often changes a share by 10 to 60% of itself, and typically moves a centre by 0.1 eV, or by 0.3 for an early metal's d and 0.7 for a metal's p."}, "notes": ["Our DFT code projects the states on free atoms' orbitals, made orthogonal by Löwdin's method, and our own script averages over energy, so counts and shares are approximate.", "A shell's centre is the mean energy of the middle 80% of its filled states, over all its element's atoms, and its marks are the means around their 10% and 90% points. Its count includes its share of the bonds, so a formally empty shell has one too.", "Energies are from the Fermi level, and states are counted down to −17 eV. A shell may have gaps between its marks, so its centre is a mean and needn't be a level. Weight in a distant band can pull a mark far out, and the centre too.", "Densities of states are of both spins, and are converged to about 5%, except beside narrow peaks and in dips. Those at the Fermi level are averaged over about 0.1 eV, so beside a steep edge they take in its tail.", "The rest of the states lies in shells that aren't named, such as most elements' outer s, or in no orbital, as between the atoms. Most metals' empty p shells aren't projected on, so their neighbours' counts and shares take in part of that weight.", "The remaining notes are on the crystal's structure and ground state.", "r²SCAN puts the magnetic metals Cr, Fe and Co too low in energy beside many of their compounds, so one that has been made can seem unstable, most of all where that element is among its competing phases.", "A non-collinear magnetic order, of which none was calculated, may be lower.", "r²SCAN can give a metal moments that are too large, or that the real one lacks, and can choose the wrong order.", "r²SCAN's large moments on Cr made several metals' volumes over 5% too large in our tests."], "caution": "The crystal's structure or ground state is in some doubt; see the notes after the results.", "values": {"filled_shells": {"Cr 3d": {"electrons_per_atom": 5.1, "centre_eV": -2.29, "lower_mark_eV": -5.5, "upper_mark_eV": -0.4}, "Ge 4s": {"electrons_per_atom": 1.3, "centre_eV": -9.63, "lower_mark_eV": -11.4, "upper_mark_eV": -5.6}, "Ge 4p": {"electrons_per_atom": 3.0, "centre_eV": -3.91, "lower_mark_eV": -7.1, "upper_mark_eV": -1.5}, "C 2p": {"electrons_per_atom": 3.2, "centre_eV": -4.55, "lower_mark_eV": -6.6, "upper_mark_eV": -2.2}}, "states_at_the_fermi_level_per_eV_per_atom": 0.6, "mean_states_per_eV_per_atom_in_ranges_from_the_fermi_level": {"−1.5 to 0 eV": 0.75, "−0.3 to 0 eV": 0.67, "0 to 0.3 eV": 0.57, "0 to 1.5 eV": 0.64}, "shares_at_the_fermi_level_percent": {"Cr 3d": 83, "Ge 4p": 9, "C 2p": 3, "Ge 4s": 2, "the rest": 4}, "states_at_the_fermi_level_per_eV_per_atom_of_its_element": {"Cr 3d": 0.89, "Ge 4s": 0.029, "Ge 4p": 0.15, "C 2p": 0.14}}, "structure": {"cell": {"a": 7.249, "c": 5.15}, "sites": [["Cr", "4d", "1/3", "2/3", 0], ["Cr", "6g", 0.2203, 0, 0.25], ["Ge", "6g", 0.5952, 0, 0.25], ["C", "2b", 0, 0, 0]], "relaxed_in": "r²SCAN", "starting_structure": "a calculated one from the Materials Cloud three-dimensional crystals database, as copied in the data set Massive Atomic Diversity"}, "ground_state": {"method": "r²SCAN", "program": "our DFT code", "energy_above_hull_meV_per_atom": 61, "magnetic_order": "ferrimagnetic"}, "notes_on_the_results": {"notes": ["Within 1.5 eV of the Fermi level the density of states, per eV and atom and averaged over about 0.1 eV, is highest (1.01) at −0.50 eV. Within 1.5 eV of the Fermi level it is lowest (0.49) at +0.70 eV.", "The remaining notes are on the crystal's structure and ground state.", "In its magnetic order, a distortion shifts atoms by up to 0.02 Å, which is averaged out in the structure that is given."]}, "run_times": {"this_property": ["Our DFT code, r²SCAN single point with density of states (18 atoms, 252 k-points, 1,573-point k-mesh for the density of states, spin-polarised): 80 s on 16 vCPUs (AMD EPYC)."]}}